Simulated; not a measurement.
{"formula": "Ni2PdSb", "space_group": "Pmmn", "property": "orbital make-up of the electronic states", "method": {"name": "r²SCAN, with Löwdin's projections of the states", "program": "our DFT code", "known_error": "In our tests on 61 crystals, our DFT code and VASP agreed within 0.05 eV on a centre and 1 point on a share nine times in ten, but another choice of orbitals often changes a share by 10 to 60% of itself, and typically moves a centre by 0.1 eV, or by 0.3 for an early metal's d and 0.7 for a metal's p."}, "notes": ["Our DFT code projects the states on free atoms' orbitals, made orthogonal by Löwdin's method, and our own script averages over energy, so counts and shares are approximate.", "A shell's centre is the mean energy of the middle 80% of its filled states, over all its element's atoms, and its marks are the means around their 10% and 90% points. Its count includes its share of the bonds, so a formally empty shell has one too.", "Energies are from the Fermi level, and states are counted down to −12 eV, or −17 for Sb 5s and Sb 5p. A shell may have gaps between its marks, so its centre is a mean and needn't be a level. Weight in a distant band can pull a mark far out, and the centre too.", "Densities of states are of both spins, and are converged to about 5%, except beside narrow peaks and in dips. Those at the Fermi level are averaged over about 0.1 eV, so beside a steep edge they take in its tail.", "The rest of the states lies in shells that aren't named, such as most elements' outer s, or in no orbital, as between the atoms. Most metals' empty p shells aren't projected on, so their neighbours' counts and shares take in part of that weight.", "These states are calculated without spin–orbit coupling, which would split Sb 5p."], "values": {"filled_shells": {"Ni 3d": {"electrons_per_atom": 9.0, "centre_eV": -1.7, "lower_mark_eV": -3.7, "upper_mark_eV": -0.6}, "Pd 4d": {"electrons_per_atom": 9.4, "centre_eV": -3.41, "lower_mark_eV": -5.5, "upper_mark_eV": -1.1}, "Sb 5s": {"electrons_per_atom": 1.6, "centre_eV": -10.85, "lower_mark_eV": -12.0, "upper_mark_eV": -4.8}, "Sb 5p": {"electrons_per_atom": 3.5, "centre_eV": -4.99, "lower_mark_eV": -7.0, "upper_mark_eV": -1.6}}, "states_at_the_fermi_level_per_eV_per_atom": 0.63, "mean_states_per_eV_per_atom_in_ranges_from_the_fermi_level": {"−1.5 to 0 eV": 1.79, "−0.3 to 0 eV": 0.75, "0 to 0.3 eV": 0.56, "0 to 1.5 eV": 0.4}, "shares_at_the_fermi_level_percent": {"Ni 3d": 61, "Sb 5p": 15, "Pd 4d": 13, "Sb 5s": 3, "the rest": 8}, "states_at_the_fermi_level_per_eV_per_atom_of_its_element": {"Ni 3d": 0.77, "Pd 4d": 0.33, "Sb 5s": 0.078, "Sb 5p": 0.37}}, "structure": {"origin_choice": 2, "cell": {"a": 4.326, "b": 5.682, "c": 4.494}, "sites": [["Ni", "4e", 0.25, 0.001, 0.1875], ["Pd", "2a", 0.25, 0.25, 0.6919], ["Sb", "2b", 0.25, 0.75, 0.7087]], "relaxed_in": "r²SCAN", "starting_structure": "a calculated one from the Alexandria database"}, "ground_state": {"method": "r²SCAN", "program": "our DFT code", "energy_above_hull_meV_per_atom": 76, "magnetic_order": "none"}, "notes_on_the_results": {"notes": ["Within 1.5 eV of the Fermi level the density of states, per eV and atom and averaged over about 0.1 eV, is highest (3.34) at −1.35 eV. It stays above half of that from −2.18 to −0.63 eV, which reaches beyond those 1.5 eV. Within 1.5 eV of the Fermi level it is lowest (0.28) at the upper end of that range."]}, "run_times": {"this_property": ["Our DFT code, r²SCAN single point with density of states (8 atoms, 384 k-points, 2,700-point k-mesh for the density of states): 21 s on 16 vCPUs (AMD EPYC)."]}}